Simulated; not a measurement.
{"formula": "SrLaMnNbO6", "space_group": "Pc", "property": "electronic permittivity and Born charges", "method": {"name": "HSE06 perturbation theory, with the ions held, on the structure from r²SCAN+U (U = 1.7 eV on Mn), in its magnetic order and averaged over that order's domains", "program": "dft", "known_error": "In our tests of HSE06 on 15 magnetic insulators, beside four in which it gave no value or didn't finish, the electronic permittivity was typically 6% from the measured one, and no crystal's mean error was much over 10%, except in two compounds of Eu, whose values were 20 and 51% too high."}, "notes": ["The indices and the reflectance, at normal incidence, hold well below the gap and above the vibrations, and the polarisability is by Clausius and Mossotti's relation. A single permittivity is a mean over directions, and the single index and the reflectance follow from the mean electronic permittivity. The principal indices are listed lowest first, and the birefringence is their spread.", "Tensors have x along a and y in the plane of a and b, and a Born tensor is that of the atom at its site's listed position, with a row for each direction of the field. An element's sites are numbered in the structure's order.", "The structure's stability wasn't tested in HSE06.", "The remaining notes are on the crystal's structure and ground state.", "In our tests on oxides of divalent Mn or Ni, the gap in r²SCAN with a U was mostly too narrow, by up to 1.8 eV.", "r²SCAN+U can choose the wrong magnetic order, or give one to a crystal that really has none."], "values": {"electronic_permittivity": 4.45, "refractive_index": 2.11, "principal_refractive_indices": [2.096, 2.11, 2.12], "birefringence": 0.024, "reflectance_below_the_gap": 0.127, "electronic_polarisability_Å3_per_formula_unit": 16.9, "electronic_permittivity_tensor": [[4.48, 0, 0.04], [0, 4.45, 0], [0.04, 0, 4.41]], "born_charges_e": [{"site": "Sr", "mean": 2.52, "tensor": [[2.58, 0.14, 0.06], [0.09, 2.52, 0.04], [-0.06, 0.1, 2.47]]}, {"site": "La", "mean": 4.19, "tensor": [[4.36, 0.27, 0.25], [0.3, 4.15, 0], [-0.09, 0.27, 4.06]]}, {"site": "Mn", "mean": 2.76, "tensor": [[2.73, 0.19, -0.26], [-0.14, 2.8, 0.05], [0.21, 0.1, 2.74]]}, {"site": "Nb", "mean": 6.54, "tensor": [[6.58, 0.13, 0], [0.24, 6.49, -0.23], [0.24, 0, 6.54]]}, {"site": "O1", "mean": -2.66, "tensor": [[-3.3, 0.74, -0.48], [0.78, -2.64, -0.03], [-0.55, -0.08, -2.06]]}, {"site": "O2", "mean": -2.63, "tensor": [[-3.15, 0.92, 0.02], [0.86, -2.68, 0.32], [-0.03, 0.26, -2.04]]}, {"site": "O3", "mean": -2.72, "tensor": [[-2.47, 0.84, -0.09], [0.89, -3.59, 0.67], [-0.1, 0.67, -2.09]]}, {"site": "O4", "mean": -2.65, "tensor": [[-1.89, 0.07, 0.36], [0.13, -2.2, 0.28], [0.33, 0.33, -3.85]]}, {"site": "O5", "mean": -2.7, "tensor": [[-2.68, 0.17, 0.59], [0.19, -1.72, 0.15], [0.54, 0.09, -3.7]]}, {"site": "O6", "mean": -2.65, "tensor": [[-2.75, 0.88, -0.43], [0.89, -3.13, 0.15], [-0.49, 0.18, -2.07]]}]}, "structure": {"cell": {"a": 5.677, "b": 5.791, "c": 9.856, "beta": 125.14}, "sites": [["Sr", "2a", 0, 0.213, 0], ["La", "2a", 0.4795, 0.298, 0.4974], ["Mn", "2a", 0.2411, 0.2454, 0.7497], ["Nb", "2a", 0.7423, 0.2465, 0.2502], ["O", "2a", 0.0763, 0.0562, 0.2983], ["O", "2a", 0.4302, 0.4509, 0.2134], ["O", "2a", 0.5091, 0.0391, 0.7026], ["O", "2a", 0.5792, 0.2791, 0.0122], ["O", "2a", 0.8869, 0.2251, 0.4903], ["O", "2a", 0.994, 0.4798, 0.7977]], "relaxed_in": "r²SCAN+U (U = 1.7 eV on Mn)", "starting_structure": "a calculated one from the Materials Project"}, "ground_state": {"method": "r²SCAN+U", "program": "dft", "energy_above_hull_meV_per_atom": 0, "magnetic_order": "antiferromagnetic"}, "run_times": {"this_property": ["HSE06 single point (40 atoms, 9 k-points, spin-polarised): 89 s on 16 vCPUs (AMD EPYC).", "HSE06 DFPT permittivity and Born charges with their ground state (40 atoms, 9 k-points, further k-points of its own for the field's response, spin-polarised): 17 min on 32 vCPUs (AMD EPYC).", "Together these used 9.4 vCPU-hours."]}}